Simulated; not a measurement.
{"formula": "BaPd2Ge2", "space_group": "P4/nmm", "property": "Bader charges", "method": {"name": "r²SCAN, with Bader's analysis of the density", "program": "our DFT code", "known_error": "In our tests on over 100 crystals, our DFT code's and VASP's mean charges of an element differed by 0.01 e in the median, and by about 0.3 e at most, in perchlorates, where our DFT code's match a calculation with all the electrons."}, "notes": ["Sites are numbered by element in the order of the structure's list, and are given only where an element's atoms differ by 0.05 e or more.", "A Bader charge is not an oxidation state: in a salt it's usually smaller, and in an alloy it also counts how the atoms share the space.", "Our own script averages the atoms' charges, and gives any maximum of the density on a bond between two like atoms of a non-metal or metalloid to those atoms.", "Electrons between the atoms, as in an electride, count as an atom's unless the density has a maximum there."], "caution": "The crystal's structure or ground state is in some doubt; see the notes after the results.", "values": {"mean_charges_e": {"Ba": 1.28, "Pd": -0.62, "Ge": -0.02}, "charges_of_unlike_sites_e": {"Pd1": -0.54, "Pd2": -0.7}, "mean_basin_volumes_Å3": {"Ba": 24.5, "Pd": 21.4, "Ge": 19.3}}, "structure": {"origin_choice": 2, "cell": {"a": 4.496, "c": 10.466}, "sites": [["Ba", "2c", 0.25, 0.25, 0.2543], ["Pd", "2a", 0.75, 0.25, 0], ["Pd", "2c", 0.25, 0.25, 0.6226], ["Ge", "2b", 0.75, 0.25, 0.5], ["Ge", "2c", 0.25, 0.25, 0.8843]], "relaxed_in": "r²SCAN", "starting_structure": "a calculated one from the Alexandria database"}, "ground_state": {"method": "r²SCAN", "program": "our DFT code", "energy_above_hull_meV_per_atom": 46, "magnetic_order": "none"}, "notes_on_the_results": {"notes": ["The remaining notes are on the crystal's structure and ground state.", "The crystal lies 46 meV per atom above another structure of this formula, one from Alexandria in space group Cmcm."]}, "run_times": {"this_property": ["Our DFT code, r²SCAN single point with Bader charges (10 atoms, 432 k-points): 42 s on 4 vCPUs (Intel Xeon)."]}}